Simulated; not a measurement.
{"formula": "Tl4CeBi3S8", "space_group": "R-3m", "property": "effective masses", "method": {"name": "r²SCAN+rVV10 without spin–orbit coupling or phonons, as the bare bands' conductivity masses, averaged over each edge's carriers at 300 K", "program": "The DFT code and BoltzTraP2 26.3.1", "known_error": "Our tests don't cover masses that fail their checks, or that are from a gap under 0.1 eV."}, "notes": ["Carrier masses, by BoltzTraP2 on the DFT code's bands in r²SCAN+rVV10 without spin–orbit coupling, whose gap is 0.10 eV. They are averaged over the carriers in all of a band edge's valleys at 300 K, with one relaxation time, and over magnetic domains. The figures in these notes are only a guide, and aren't given as values.", "The calculated cell is nearly 8 copies of a smaller one. That folds the bands, so the next band can be the same one, brought from another wavevector.", "The remaining notes are on the crystal's structure and ground state.", "r²SCAN leaves the 4f electron of trivalent Ce at the Fermi level, which can make an insulator a metal. A partly filled 4f shell has several states in r²SCAN, and a calculation can end in one that is up to 0.1 eV per atom above the lowest.", "Beside the open 4f shell of trivalent Ce, Eu or Yb, the gap in r²SCAN+rVV10 usually opens at the 4f levels, and was 4 to 8 times too narrow in our tests on five oxides.", "r²SCAN+rVV10 can choose the wrong magnetic order, or give one to a crystal that really has none."], "caution": "Some of these results are doubtful; see the notes after them.", "values": {"electron_mass_mₑ": null, "hole_mass_mₑ": null}, "structure": {"cell": {"a": 8.241, "c": 22.105}, "sites": [["Tl", "3a", 0, 0, 0], ["Tl", "9e", 0.5, 0, 0], ["Ce", "3b", 0, 0, 0.5], ["Bi", "9d", 0.5, 0, 0.5], ["S", "6c", 0, 0, 0.2375], ["S", "18h", 0.167, 0.833, 0.5701]], "relaxed_in": "r²SCAN+rVV10", "starting_structure": "a calculated one from the Alexandria database"}, "ground_state": {"method": "r²SCAN+rVV10", "program": "dft", "energy_above_hull_meV_per_atom": 0, "magnetic_order": "antiferromagnetic", "kind_of_order_is_decided_in_this_method": false}, "notes_on_the_results": {"notes": ["Electrons: 0.49 mₑ in the ab plane and 0.47 along c, with a harmonic mean of 0.49. Their density-of-states mass, with all bands and valleys, is 0.58 mₑ. At the edge's own wavevector, the next band of its spin lies 0.10 eV higher. Among the states within 0.1 eV of the edge, that vertical distance falls to about 0.07 eV.", "Holes: 31.3 mₑ in the ab plane and 44.6 along c, with a harmonic mean of 34.8. Their density-of-states mass, with all bands and valleys, is 15.3 mₑ. At the edge's own wavevector, the next band of its spin lies 1.41 eV lower. Among the states within 0.1 eV of the edge, that vertical distance falls to about 1.02 eV.", "With a gap under 0.1 eV the masses are unsure, since a slight error in the levels could close it, or change a light mass greatly.", "The remaining notes are on the crystal's structure and ground state.", "The magnetic order is undecided, since the lowest states are too close to rank with confidence. The spins lie 8.2 Å or more apart and hardly couple, so they would be paramagnetic at all but the lowest temperatures."]}, "run_times": {"this_property": ["r²SCAN+rVV10 single point with band energies, 6 runs (32 atoms, 256 k-points, spin-polarised): from 2.1 min (bands at 21 k-points) to 11 min (bands at 320 k-points) on 16 vCPUs, summing to 41 min.", "BoltzTraP2, band interpolation and Boltzmann transport (32 atoms, 10 bands, 602 irreducible k-points): 13 s on 4 vCPUs (AMD EPYC).", "Together these used 11 vCPU-hours."]}}